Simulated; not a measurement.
{"formula": "Y4Ni3Au", "space_group": "Pmm2", "property": "relaxed structure and formation energy", "method": {"name": "r²SCAN", "program": "our DFT code", "known_error": "On alloys and other crystals with few anions or none in our tests, it missed measured formation enthalpies by 0.05 eV per atom and volumes by 1.5% on average. Its competing phases and elements may have used any of our builds. Put on one zero, their energies agreed within 0.13 meV per atom in nine of ten, but about one magnetic run in fifty ended in another state."}, "notes": ["A learned potential took the relaxation's first steps, and DFT finished it. No distortion of lower symmetry was looked for, except any that an order of spins or orbitals brings, so the crystal may be unstable against one.", "The values with spin–orbit coupling rest on a further run, with no atom moved. All the others leave it out. In our tests on six compounds, our DFT code and VASP differed by 0.01 eV per atom on average in the coupling's effect on the formation energy.", "The hull is built from a list of measured and predicted phases of these elements, in the same method. Most of those were relaxed by a learned potential and then loosely by DFT, which in a few left the potential's cell as it was.", "In our tests the cohesive energies of 22 transition metals missed by 0.4 eV per atom on average, and a compound carries its elements' errors in proportion.", "The states at the Fermi level are averaged over about 0.1 eV.", "A label such as Y1 counts that element's sites, in the structure's order.", "The formation energy is relative to hcp Y (ferromagnetic in r²SCAN, unlike the real metal; the moments lower that metal by about 40 meV per Y atom), ferromagnetic fcc Ni and fcc Au.", "Our list of phases has no other structure of this formula, so none was compared."], "structure": {"cell": {"a": 3.783, "b": 4.343, "c": 10.244}, "sites": [["Y", "1a", 0, 0, 0], ["Y", "1b", 0, 0.5, 0.2945], ["Y", "1c", 0.5, 0, 0.5067], ["Y", "1d", 0.5, 0.5, 0.7728], ["Ni", "1a", 0, 0, 0.7115], ["Ni", "1b", 0, 0.5, 0.5747], ["Ni", "1c", 0.5, 0, 0.2257], ["Au", "1d", 0.5, 0.5, 0.0683]], "relaxed_in": "r²SCAN", "before_relaxation": {"source": "a calculated one from the Alexandria database", "space_group": "Pmm2", "cell": {"a": 3.734, "b": 4.437, "c": 10.307}, "sites": [["Y", "1a", 0, 0, 0], ["Y", "1b", 0, 0.5, 0.2955], ["Y", "1c", 0.5, 0, 0.507], ["Y", "1d", 0.5, 0.5, 0.7731], ["Ni", "1a", 0, 0, 0.7152], ["Ni", "1b", 0, 0.5, 0.5719], ["Ni", "1c", 0.5, 0, 0.2265], ["Au", "1d", 0.5, 0.5, 0.0681]]}}, "values": {"formation_energy_eV_per_atom": -0.5, "energy_above_hull_meV_per_atom": 19, "cohesive_energy_eV_per_atom": 4.73, "band_gap_eV": 0.0, "states_at_fermi_level_per_eV_per_atom": 0.68, "unenhanced_sommerfeld_coefficient_mJ_per_K2_per_mol_of_atoms": 1.61, "density_g_per_cm3": 7.19, "volume_Å3_per_atom": 21.04, "magnetic_order": "none", "formation_energy_with_spin_orbit_eV_per_atom": -0.513, "band_gap_with_spin_orbit_eV": 0.0, "states_at_fermi_level_with_spin_orbit_per_eV_per_atom": 0.68, "dimensions_of_bonding": 3, "is_polar": true, "nearest_neighbours_Å": {"Ni–Ni": 2.58, "Ni–Au": 2.7, "Y–Ni": 2.77}, "neighbours": {"Y1": "3 Ni (1 at 2.96 and 2 at 2.99 Å), 4 Au at 2.96 Å and 8 Y (4 at 3.70, 2 at 3.72 and 2 at 3.78 Å)", "Y2": "5 Ni (1 at 2.87 and 4 at 2.96 Å), 2 Au at 2.99 Å and 4 Y at 3.61 Å", "Y3": "7 Ni (2 at 2.82, 1 at 2.88 and 4 at 2.96 Å) and 6 Y (2 at 3.48 and 4 at 3.61 Å)", "Y4": "6 Ni (2 at 2.77 and 4 at 2.95 Å), 1 Au at 3.03 Å and 8 Y (2 at 3.48, 4 at 3.70 and 2 at 3.78 Å)", "Ni1 and Ni2": "2 Ni at 2.58 Å and 7 Y at 2.77 to 2.96 Å", "Ni3": "2 Au at 2.70 Å and 7 Y (1 at 2.88, 4 at 2.96 and 2 at 2.99 Å)", "Au": "2 Ni at 2.70 Å and 7 Y (4 at 2.96, 2 at 2.99 and 1 at 3.03 Å)"}, "shortest_distances_of_other_pairs_Å": {"Au–Au": 3.78}, "lowest_mixture_of_other_formulas": [{"formula": "YNi", "space_group": "Pnma", "share_of_atoms": 0.75, "formation_energy_eV_per_atom": -0.374, "structure_is_from": "the Materials Project"}, {"formula": "YAu", "space_group": "Cmcm", "share_of_atoms": 0.25, "formation_energy_eV_per_atom": -0.957, "structure_is_from": "the Materials Project"}], "energy_above_that_mixture_meV_per_atom": 19}, "notes_on_the_results": {"notes": ["No lower state came from starting with parallel or opposed spins."]}, "run_times": {"relaxation_and_ground_state": ["The learned potential PET-OMat, first guess at the structure, which DFT may not use (8 atoms): 8 s on 4 vCPUs (AMD EPYC).", "Our DFT code, r²SCAN single point, 9 runs (8 atoms): from 8 s (192 k-points, light settings) to 31 s (192 k-points, spin-polarised, light settings) on 4 vCPUs (AMD EPYC), summing to 3.5 min.", "Our DFT code, r²SCAN single point, 2 runs (16 atoms, 96 k-points, spin-polarised, light settings): 26 to 36 s each on 16 vCPUs (AMD EPYC).", "Our DFT code, r²SCAN relaxation, 2 runs (8 atoms): 15 s (240 k-points, 6 steps) and 24 s (528 k-points, 5 steps) on 16 vCPUs (AMD EPYC).", "Our DFT code, r²SCAN single point with band energies (8 atoms, 288 k-points, bands at 255 k-points): 12 s on 16 vCPUs (AMD EPYC).", "Our DFT code, r²SCAN single point with density of states (8 atoms, 120 k-points, 960-point k-mesh for the density of states): 39 s on 4 vCPUs (AMD EPYC).", "Our DFT code, r²SCAN+SOC single point with density of states (8 atoms, 120 k-points, 960-point k-mesh for the density of states): 35 s on 16 vCPUs (AMD EPYC).", "Together these used 57 vCPU-minutes."]}}